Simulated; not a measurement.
{"material": "Pt(111) on LaAlO₃(10−14) (rhombohedral perovskite structure)", "family": "metal films on oxides and halides", "design": {"metal": "Pt(111)", "substrate": "LaAlO3(10-14)"}, "interface": "Pt(111) on LaAlO₃(10−14) (rhombohedral perovskite structure)", "metal_structure": "fcc", "model": "A clean film on a clean face, at 0 K. It is strained to a common cell with at least six of its atoms to a layer, and never to a smaller one or a multiple of that, even where the two lattices match, so it usually meets the face at many different sites. The work of adhesion is the work to part them, or twice the metal's surface energy if that is less. The contact angle follows from it by the Young–Dupré equation.", "method": "r²SCAN+rVV10 with PAW at 450 eV, in the DFT code. The learned potential PET-MAD searched for the face's reconstruction and the film's placing, and DFT relaxed the lowest that it found, with the ceramic's lower half held and the film's outer layers rigid. There is no dipole correction. Each material's crystal and surface energy, and an insulator's band edges, were calculated once beforehand, and aren't among this design's timed runs.", "check_against_measurements": {"summary": "The work of adhesion was compared with published wetting, mostly read at second hand (Harding 1970, Ogino 1973, Li 1992, Gladkikh 2015, and others). Nearly all is of liquid drops, whose works were divided by 0.78, the median ratio of the liquids' measured tensions to the calculated surface energies. On 46 pairs, changes were 0.73 J/m² off, against 0.84 for predicting none, but changes of substrate alone were no better than predicting none, and Fe, Co and Ni on silica came out about 1 J/m² too low. So the least change is supported only for a change of metal. A single contact angle, fitted to all pairs, does better, at 0.60. Pairs that reacted in the laboratory were left out, though some are allowed here, such as Ti on MgO. The angle was not scored, and the height and the barrier are unchecked. Three pairs that were found later, on Y₂O₃ and BaTiO₃, were missed by 0.4 to 0.6 J/m², and leave those figures nearly as they are. Only 16 of the listed crystals were compared, so the rest are unchecked, as are films of Sb, Bi and compounds.", "properties": {"work of adhesion": {"bar": "missed, with an error in a change of 0.73 J/m² where at most 0.45 was allowed, and 73% of signs right where 80% were needed", "least_change_taken_as_resolved": "0.8 J/m²"}}, "failed": {"a work of adhesion's change between two substrates": "an error in a change of 0.68 J/m², against a bar of 0.45 and 0.60 for predicting no change"}}, "work_of_adhesion_J_per_m2": 1.36, "work_to_part_J_per_m2": 1.36, "work_to_part_before_sides_relax_J_per_m2": 1.68, "work_to_part_by_PET_MAD_J_per_m2": 0.94, "given_back_as_sides_relax_J_per_m2": {"film": 0.13, "ceramic": 0.19}, "contact_angle_degrees": 111, "metal_surface_energy_J_per_m2": 2.1, "ceramic_surface_energy_mean_of_both_faces_J_per_m2": 1.85, "first_layer_above_highest_ceramic_atom_angstrom": 1.98, "first_layer_to_nearest_ceramic_atom": {"Pt–O": {"least_angstrom": 2.06, "mean_angstrom": 2.72, "film_atoms": 12, "film_atoms_near_the_least": 4, "near_means_within_angstrom": 0.35}, "Pt–La": {"least_angstrom": 3.04, "mean_angstrom": 3.46, "film_atoms": 12, "film_atoms_near_the_least": 6, "near_means_within_angstrom": 0.35}, "Pt–Al": {"least_angstrom": 3.07, "mean_angstrom": 3.61, "film_atoms": 12, "film_atoms_near_the_least": 4, "near_means_within_angstrom": 0.35}}, "in_the_top_angstrom_of_a_cell_of_the_bare_face": "4 O and 2 La", "area_angstrom2": 81.0, "film_principal_strains": [0.0488, -0.0358], "angle_as_laid_between_film_shortest_in_plane_bond_and_face_shortest_repeat_degrees": 0.0, "k_mesh": [5, 2, 1], "electron_barrier_with_HSE06_edges_eV": 2.44, "ceramic_HSE06_gap_on_its_mesh_eV": 5.29, "barrier_range_over_the_middle_atoms_eV": 0.28, "barrier_definition": "The bulk's HSE06 conduction edge, lined up on the electrostatic potential at the slab's middle atoms, less the slab's r²SCAN+rVV10 Fermi level. The range is the span of those atoms' line-ups. That span is between single sites of a thin, relaxed slab, and isn't the mean's error. In 173 test designs the innermost atoms alone moved the mean by at most about 0.25 eV.", "bulk_HSE06_and_r2SCAN_edges_seconds_on_16_CPUs": 36, "crystals": ["LaAlO₃ is indexed in R-3c, with a = 5.353 Å, c = 13.077 Å, as DFT relaxed it. It started from the Crystallography Open Database's entry 1521190, which PET-MAD relaxed first."], "structure_relaxed_by_PET_MAD": {"cell_angstrom": [[-3.093, 4.37, 0.0], [-12.348, -8.739, 0.0], [0.0, 0.0, 29.876]], "elements": ["O", "O", "O", "O", "La", "La", "Al", "Al", "Al", "Al", "La", "La", "O", "O", "O", "O", "O", "O", "O", "O", "O", "O", "O", "O", "La", "La", "La", "La", "Al", "Al", "Al", "Al", "O", "O", "O", "O", "O", "O", "O", "O", "O", "O", "O", "O", "La", "La", "La", "La", "Al", "Al", "Al", "Al", "O", "O", "O", "O", "O", "O", "O", "O", "O", "O", "O", "O", "La", "La", "Al", "Al", "La", "La", "Al", "Al", "O", "O", "O", "O", "O", "O", "O", "O", "Pt", "Pt", "Pt", "Pt", "Pt", "Pt", "Pt", "Pt", "Pt", "Pt", "Pt", "Pt", "Pt", "Pt", "Pt", "Pt", "Pt", "Pt", "Pt", "Pt", "Pt", "Pt", "Pt", "Pt", "Pt", "Pt", "Pt", "Pt", "Pt", "Pt", "Pt", "Pt", "Pt", "Pt", "Pt", "Pt", "Pt", "Pt", "Pt", "Pt", "Pt", "Pt", "Pt", "Pt", "Pt", "Pt", "Pt", "Pt"], "positions_angstrom": [[-5.192, 0.827, 5.5], [-11.366, -3.542, 5.5], [-7.125, -2.988, 5.5], [-13.299, -7.357, 5.5], [-6.18, -1.087, 6.442], [-12.354, -5.456, 6.442], [-6.291, -4.184, 6.59], [-12.465, -8.553, 6.59], [-6.043, 2.012, 6.59], [-12.217, -2.358, 6.59], [-3.085, 1.086, 6.442], [-9.259, -3.283, 6.442], [-7.694, 1.06, 6.476], [-13.868, -3.309, 6.476], [-1.564, -1.055, 6.476], [-7.738, -5.425, 6.476], [-3.945, -1.035, 7.612], [-10.119, -5.405, 7.612], [-2.294, 3.178, 7.612], [-8.467, -1.192, 7.612], [-5.43, 1.244, 8.087], [-11.604, -3.126, 8.087], [-6.812, -3.35, 8.087], [-12.986, -7.72, 8.087], [-1.53, -1.082, 9.212], [-7.704, -5.452, 9.212], [-7.708, 1.101, 9.212], [-13.882, -3.268, 9.212], [-4.616, 0.005, 9.183], [-10.79, -4.365, 9.183], [-7.71, -2.17, 9.183], [-13.883, -6.54, 9.183], [-3.015, 1.014, 9.175], [-9.189, -3.355, 9.175], [-6.226, -0.996, 9.175], [-12.399, -5.365, 9.175], [-2.43, 3.291, 10.459], [-8.604, -1.079, 10.459], [-3.884, -1.201, 10.459], [-10.058, -5.57, 10.459], [-5.257, 1.106, 10.608], [-11.431, -3.263, 10.608], [-6.884, -3.141, 10.608], [-13.058, -7.511, 10.608], [-6.13, -1.062, 11.845], [-12.355, -5.451, 11.843], [-3.066, 1.109, 11.852], [-9.238, -3.26, 11.821], [-6.131, -4.356, 11.887], [-12.312, -8.719, 11.89], [-6.166, 2.193, 11.89], [-12.348, -2.169, 11.887], [-7.632, 1.021, 11.847], [-13.806, -3.362, 11.85], [-1.579, -0.989, 11.895], [-7.754, -5.358, 11.902], [-3.956, -1.012, 13.024], [-10.187, -5.389, 13.001], [-2.261, 3.153, 13.02], [-8.382, -1.208, 13.0], [-6.742, -3.374, 13.466], [-12.945, -7.682, 13.446], [-5.438, 1.215, 13.437], [-11.635, -3.089, 13.461], [-1.513, -1.061, 14.573], [-7.687, -5.427, 14.636], [-4.535, -0.078, 14.482], [-10.739, -4.402, 14.403], [-7.661, 1.054, 14.698], [-13.866, -3.218, 14.698], [-7.729, -2.124, 14.406], [-13.933, -6.446, 14.486], [-3.028, 1.068, 14.458], [-9.192, -3.313, 14.361], [-6.148, -1.063, 14.536], [-12.382, -5.355, 14.533], [-14.847, -5.241, 15.549], [-8.583, -1.071, 15.594], [-3.64, -1.297, 15.55], [-9.913, -5.476, 15.588], [-12.586, -5.016, 17.647], [-14.19, -2.866, 17.693], [-15.395, -5.352, 17.53], [-16.929, -7.686, 17.44], [-16.962, -3.17, 17.406], [-18.512, -5.517, 17.521], [-19.69, -8.013, 17.692], [-20.967, -10.521, 17.536], [-21.304, -5.86, 17.652], [-22.547, -8.362, 17.523], [-11.309, -2.522, 17.583], [-12.916, -0.39, 17.52], [-11.32, -4.003, 19.882], [-12.866, -1.817, 19.906], [-14.169, -4.401, 19.921], [-15.447, -6.922, 19.8], [-15.745, -2.232, 19.884], [-17.01, -4.753, 19.72], [-18.274, -7.183, 19.878], [-19.636, -9.724, 19.92], [-19.849, -5.006, 19.882], [-21.194, -7.539, 19.9], [-22.467, -10.069, 19.851], [-24.052, -7.895, 19.723], [-10.007, -3.006, 22.11], [-11.554, -0.821, 22.11], [-12.838, -3.37, 22.11], [-14.123, -5.919, 22.11], [-14.385, -1.185, 22.11], [-15.67, -3.734, 22.11], [-16.954, -6.283, 22.11], [-18.239, -8.832, 22.11], [-18.501, -4.098, 22.11], [-19.785, -6.647, 22.11], [-21.07, -9.196, 22.11], [-22.616, -7.011, 22.11], [-12.751, -4.948, 24.376], [-14.298, -2.763, 24.376], [-15.582, -5.312, 24.376], [-16.867, -7.861, 24.376], [-17.129, -3.127, 24.376], [-18.413, -5.676, 24.376], [-19.698, -8.225, 24.376], [-20.983, -10.774, 24.376], [-21.244, -6.04, 24.376], [-22.529, -8.589, 24.376], [-11.466, -2.399, 24.376], [-13.013, -0.214, 24.376]]}, "structure_relaxed_by_DFT": {"cell_angstrom": [[-3.093, 4.37, 0.0], [-12.348, -8.739, 0.0], [0.0, 0.0, 29.876]], "elements": ["O", "O", "O", "O", "La", "La", "Al", "Al", "Al", "Al", "La", "La", "O", "O", "O", "O", "O", "O", "O", "O", "O", "O", "O", "O", "La", "La", "La", "La", "Al", "Al", "Al", "Al", "O", "O", "O", "O", "O", "O", "O", "O", "O", "O", "O", "O", "La", "La", "La", "La", "Al", "Al", "Al", "Al", "O", "O", "O", "O", "O", "O", "O", "O", "O", "O", "O", "O", "La", "La", "Al", "Al", "La", "La", "Al", "Al", "O", "O", "O", "O", "O", "O", "O", "O", "Pt", "Pt", "Pt", "Pt", "Pt", "Pt", "Pt", "Pt", "Pt", "Pt", "Pt", "Pt", "Pt", "Pt", "Pt", "Pt", "Pt", "Pt", "Pt", "Pt", "Pt", "Pt", "Pt", "Pt", "Pt", "Pt", "Pt", "Pt", "Pt", "Pt", "Pt", "Pt", "Pt", "Pt", "Pt", "Pt", "Pt", "Pt", "Pt", "Pt", "Pt", "Pt", "Pt", "Pt", "Pt", "Pt", "Pt", "Pt"], "positions_angstrom": [[-5.192, 0.827, 5.5], [-11.366, -3.542, 5.5], [-7.125, -2.988, 5.5], [-13.299, -7.357, 5.5], [-6.18, -1.087, 6.442], [-12.354, -5.456, 6.442], [-6.291, -4.184, 6.59], [-12.465, -8.553, 6.59], [-6.043, 2.012, 6.59], [-12.217, -2.358, 6.59], [-3.085, 1.086, 6.442], [-9.259, -3.283, 6.442], [-7.694, 1.06, 6.476], [-13.868, -3.309, 6.476], [-1.564, -1.055, 6.476], [-7.738, -5.425, 6.476], [-3.945, -1.035, 7.612], [-10.119, -5.405, 7.612], [-2.294, 3.178, 7.612], [-8.467, -1.192, 7.612], [-5.43, 1.244, 8.087], [-11.604, -3.126, 8.087], [-6.812, -3.35, 8.087], [-12.986, -7.72, 8.087], [-1.53, -1.082, 9.212], [-7.704, -5.452, 9.212], [-7.708, 1.101, 9.212], [-13.882, -3.268, 9.212], [-4.616, 0.005, 9.183], [-10.79, -4.365, 9.183], [-7.71, -2.17, 9.183], [-13.883, -6.54, 9.183], [-3.015, 1.014, 9.175], [-9.189, -3.355, 9.175], [-6.226, -0.996, 9.175], [-12.399, -5.365, 9.175], [-2.43, 3.291, 10.459], [-8.604, -1.079, 10.459], [-3.884, -1.201, 10.459], [-10.058, -5.57, 10.459], [-5.257, 1.106, 10.608], [-11.431, -3.263, 10.608], [-6.884, -3.141, 10.608], [-13.058, -7.511, 10.608], [-6.125, -1.066, 11.847], [-12.355, -5.45, 11.848], [-3.062, 1.112, 11.848], [-9.235, -3.26, 11.821], [-6.126, -4.356, 11.884], [-12.305, -8.715, 11.883], [-6.167, 2.193, 11.881], [-12.346, -2.165, 11.883], [-7.633, 1.025, 11.85], [-13.799, -3.36, 11.854], [-1.576, -0.987, 11.888], [-7.752, -5.356, 11.91], [-3.948, -1.006, 13.017], [-10.186, -5.384, 12.997], [-2.254, 3.16, 13.018], [-8.368, -1.208, 12.994], [-6.733, -3.374, 13.471], [-12.942, -7.669, 13.432], [-5.438, 1.211, 13.433], [-11.632, -3.083, 13.47], [-1.509, -1.055, 14.521], [-7.68, -5.426, 14.633], [-4.513, -0.086, 14.483], [-10.729, -4.405, 14.4], [-7.646, 1.056, 14.69], [-13.873, -3.205, 14.685], [-7.724, -2.118, 14.401], [-13.941, -6.433, 14.498], [-3.027, 1.076, 14.434], [-9.187, -3.309, 14.356], [-6.134, -1.068, 14.542], [-12.378, -5.348, 14.542], [-14.868, -5.215, 15.525], [-8.582, -1.065, 15.572], [-3.61, -1.298, 15.536], [-9.894, -5.477, 15.574], [-12.528, -4.98, 17.611], [-14.133, -2.826, 17.71], [-15.363, -5.354, 17.518], [-16.906, -7.7, 17.444], [-16.853, -3.11, 17.379], [-18.392, -5.46, 17.496], [-19.629, -7.986, 17.695], [-20.966, -10.478, 17.518], [-21.237, -5.824, 17.64], [-22.482, -8.267, 17.558], [-11.302, -2.514, 17.597], [-12.809, -0.308, 17.485], [-11.366, -4.027, 19.864], [-12.872, -1.809, 19.866], [-14.214, -4.425, 19.879], [-15.464, -6.925, 19.75], [-15.765, -2.228, 19.842], [-17.034, -4.743, 19.706], [-18.282, -7.178, 19.866], [-19.674, -9.763, 19.876], [-19.867, -5.006, 19.842], [-21.181, -7.545, 19.87], [-22.474, -10.066, 19.802], [-24.091, -7.916, 19.705], [-10.074, -3.046, 22.057], [-11.62, -0.862, 22.057], [-12.905, -3.41, 22.057], [-14.19, -5.959, 22.057], [-14.451, -1.226, 22.057], [-15.736, -3.774, 22.057], [-17.021, -6.323, 22.057], [-18.306, -8.872, 22.057], [-18.567, -4.139, 22.057], [-19.852, -6.688, 22.057], [-21.137, -9.236, 22.057], [-22.683, -7.052, 22.057], [-12.818, -4.988, 24.323], [-14.364, -2.804, 24.323], [-15.649, -5.352, 24.323], [-16.934, -7.901, 24.323], [-17.195, -3.168, 24.323], [-18.48, -5.717, 24.323], [-19.765, -8.266, 24.323], [-21.05, -10.814, 24.323], [-21.311, -6.081, 24.323], [-22.596, -8.63, 24.323], [-11.533, -2.439, 24.323], [-13.079, -0.255, 24.323]]}, "run_times": ["search of a film's placings with PET-MAD (128 atoms): 67 s on 16 vCPUs (Intel Xeon).", "r²SCAN+rVV10 relaxation of a slab, 5 runs (48 to 128 atoms): 36 to 533 s each on 16 vCPUs (AMD EPYC, Intel Xeon).", "r²SCAN+rVV10 levels of a slab (128 atoms): 198 s on 16 vCPUs (AMD EPYC)."]}